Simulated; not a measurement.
{"formula": "KZn4P3", "space_group": "R-3m", "property": "spin–orbit splittings at the band edges", "method": {"name": "r²SCAN with spin–orbit coupling", "program": "dft", "known_error": "In our tests on 11 semiconductors with no atom heavier than tellurium, r²SCAN's split-off energies were typically 5% under the measured ones (in Carrier and Wei, arXiv:cond-mat/0403409), while its gaps are usually too narrow, and its spin splittings have had only one test against measurement (Sakano et al., arXiv:1205.3005)."}, "notes": ["The bands, and so the gap, were made self-consistent with spin–orbit coupling, with no atom moved.", "The crystal has an inversion, which with time reversal keeps every level twofold, so no band's spins are split.", "Coordinates of k are in the reciprocal axes of the conventional cell."], "caution": "The crystal's structure or ground state is in some doubt; see the notes after the results.", "structure": {"cell": {"a": 4.015, "c": 34.23}, "sites": [["K", "3a", 0, 0, 0], ["Zn", "6c", 0, 0, 0.1964], ["Zn", "6c", 0, 0, 0.4134], ["P", "3b", 0, 0, 0.5], ["P", "6c", 0, 0, 0.265]], "relaxed_in": "r²SCAN", "starting_structure": "a measured one from the Crystallography Open Database"}, "values": {"r²SCAN_gap_without_the_coupling_eV": 0.73, "r²SCAN_gap_with_the_coupling_eV": 0.72, "valence_top_at": "Γ", "conduction_bottom_at": "zone-boundary point k = (0, 0.5, 1)", "valence_spin_splitting_meV": 0, "valence_spin_splitting_coefficient_α_eV_Å": 0, "conduction_spin_splitting_meV": 0, "conduction_spin_splitting_coefficient_α_eV_Å": 0}, "ground_state": {"method": "r²SCAN", "program": "dft", "energy_above_hull_meV_per_atom": 0, "magnetic_order": "none"}, "notes_on_the_results": {"notes": ["Without the coupling, neither edge is a threefold level that lies clear of the other bands, so no split-off energy is given.", "The remaining notes are on the crystal's structure and ground state.", "Learned potentials relaxed some other structures of this formula and put them higher, and DFT didn't calculate them, so one may still be lower.", "At its size, the gap in r²SCAN is typically 20 to 40% too narrow, by our tests, and can be under half the real one."]}, "run_times": {"this_property": ["r²SCAN+SOC single point with band energies (8 atoms, 98 k-points, with a search for the band edges over many further k-points): 6 s on 16 vCPUs (AMD EPYC)."]}}